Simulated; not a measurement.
{"formula": "Ag2Au6Sn", "space_group": "C2/m", "property": "Mössbauer parameters", "of": {"nucleus": "119Sn"}, "method": {"name": "r²SCAN", "program": "dft", "known_error": "In our tests its isomer shifts missed 27 measured ones by 0.12 mm/s on average, and its splittings were typically a quarter off, and too large for tin(II)."}, "notes": ["The parameters are for atoms at rest. Velocities are for the γ ray of 23.87 keV. The splitting has the sign of eQVzz, for the excited level's tabulated quadrupole moment Q of −132 mb (Stone, IAEA, INDC(NDS)-0833, 2021).", "The isomer shift is against CaSnO₃ or SnO₂, from the density at the nucleus by a straight line that is fitted to the measured shifts of 27 sites. How well it ranks similar crystals hasn't been tested.", "Spin–orbit coupling is left out, which can move the gradients at and beside Au and Sn. In our tests it moved some heavy elements' by next to nothing, and Bi's in Bi₂Se₃ by over half."], "values": {"sites": {"Sn": {"isomer_shift_mm_per_s": 2.2, "quadrupole_splitting_mm_per_s": -0.21, "Vzz_1e21_V_per_m2": 2.44, "asymmetry": 0.36, "Vzz_axis": "at 55° to its shortest bond (to Au)"}}}, "structure": {"cell": {"a": 9.124, "b": 4.26, "c": 8.729, "beta": 106.19}, "sites": [["Ag", "4i", 0.3242, 0, 0.7684], ["Au", "4i", 0.0055, 0, 0.3358], ["Au", "4i", 0.3359, 0, 0.445], ["Au", "4i", 0.3373, 0, 0.1127], ["Sn", "2a", 0, 0, 0]], "relaxed_in": "r²SCAN", "starting_structure": "a calculated one from the Alexandria database"}, "ground_state": {"method": "r²SCAN", "program": "dft", "energy_above_hull_meV_per_atom": 44, "magnetic_order": "none"}, "notes_on_the_results": {"notes": ["At Sn, a coarser mesh of k-points changes the quadrupole splitting by 0.03 mm/s.", "By Löwdin's projections, Sn's valence shell holds 1.69 s and 3.01 p electrons, of which the p orbital along the axis of Vzz holds 0.99 electrons, and the two across it 1.01 each on average. These counts move charge from anions to cations, so they compare only between sites with like neighbours, and to about 0.03 electron. In our tests an imbalance of under 0.2 electron followed the gradient poorly. In a few test crystals an s electron was worth about +3.6 mm/s of shift, and a p electron −0.4."]}, "run_times": {"this_property": ["r²SCAN single point with electric field gradients, 2 runs (9 atoms): 18 s (1,296 k-points) and 37 s (2,560 k-points) on 16 vCPUs (AMD EPYC).", "r²SCAN single point (9 atoms, 576 k-points): 19 s on 16 vCPUs (AMD EPYC).", "Together these used 20 vCPU-minutes."]}}